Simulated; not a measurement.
{"material": "amorphous As₂₄Sb₂₄Te₂₉Se₂₃", "nominal_atomic_percent": {"As": 24.0, "Sb": 24.0, "Se": 23.0, "Te": 29.0}, "how_its_cells_were_made": "A learned potential (a NEP) cooled 6 melts of about 100 atoms (starting temperature 1200 K) at 0.7 K/ps, under 0.3 GPa, and another, PET-MAD, annealed them. VASP, in r²SCAN+rVV10 without spin, then relaxed each glass's atoms and volume at 0 K. The melts were cooled under a load, which was chosen to bring six trial glasses near their measured densities. So fast a quench leaves more disorder than a real glass has, and the composition may really crystallise or unmix.", "cell": "Number 6 of 6. One cell's values scatter about the glass's.", "atoms_in_the_cell": {"As": 24, "Sb": 24, "Se": 23, "Te": 29}, "structure": {"method": "A learned potential's quench, last relaxed in r²SCAN+rVV10 by our DFT code.", "cubic_cell_side_angstrom": 14.592, "positions_angstrom": {"As": [[0.16, 13.63, 12.47], [4.18, 8.99, 11.46], [4.0, 0.31, 2.2], [2.61, 14.55, 0.15], [9.08, 7.56, 1.93], [9.0, 0.52, 12.46], [11.39, 13.71, 10.99], [11.95, 8.27, 11.27], [5.17, 7.83, 0.84], [11.87, 5.78, 9.07], [2.27, 2.4, 14.41], [2.29, 8.81, 9.78], [10.11, 0.55, 1.5], [13.18, 9.47, 9.45], [8.42, 14.56, 3.27], [4.65, 11.35, 4.03], [4.46, 4.25, 6.79], [13.01, 7.04, 2.83], [13.62, 12.85, 10.35], [13.45, 13.19, 1.47], [9.66, 12.1, 10.06], [0.48, 9.84, 11.06], [7.82, 13.18, 11.33], [8.34, 14.13, 0.04]], "Sb": [[7.91, 3.54, 10.32], [9.29, 10.04, 5.73], [14.49, 3.07, 4.23], [11.0, 4.47, 1.9], [4.77, 9.12, 6.45], [14.35, 2.19, 0.86], [3.0, 10.99, 7.94], [1.06, 12.57, 5.0], [8.36, 6.38, 6.77], [1.33, 6.23, 10.36], [9.11, 13.61, 7.9], [2.95, 12.31, 11.75], [3.79, 1.95, 10.4], [11.62, 4.09, 6.94], [11.36, 3.35, 12.32], [6.48, 1.92, 4.95], [11.67, 13.39, 4.68], [4.81, 4.36, 2.57], [11.69, 9.76, 0.59], [14.45, 0.57, 9.15], [7.44, 9.84, 9.39], [7.09, 11.09, 13.33], [4.88, 4.43, 12.9], [1.77, 7.88, 3.71]], "Se": [[10.34, 7.61, 14.48], [9.47, 12.08, 13.99], [10.72, 8.8, 3.13], [9.56, 12.41, 3.38], [14.07, 4.54, 6.33], [7.21, 2.14, 12.4], [11.84, 10.31, 12.44], [13.84, 8.14, 4.73], [4.59, 7.27, 3.06], [5.9, 5.18, 10.61], [9.05, 1.24, 5.23], [6.89, 4.38, 4.16], [0.66, 10.7, 6.77], [0.53, 0.02, 2.45], [9.41, 2.75, 0.72], [6.08, 2.51, 7.46], [4.97, 11.18, 10.48], [11.96, 2.68, 3.49], [3.29, 10.15, 13.38], [7.51, 7.94, 4.99], [10.55, 5.91, 5.43], [13.95, 8.49, 1.11], [5.72, 7.94, 8.6]], "Te": [[9.55, 5.4, 11.71], [0.59, 5.22, 2.48], [7.82, 8.72, 12.03], [6.6, 14.43, 9.43], [12.93, 4.73, 14.3], [2.34, 10.67, 2.95], [2.68, 7.17, 6.29], [12.88, 0.6, 13.52], [7.22, 9.5, 1.45], [5.48, 12.75, 1.99], [13.25, 11.35, 3.43], [2.94, 6.42, 13.04], [14.21, 0.27, 6.36], [14.34, 7.61, 12.36], [9.76, 8.52, 8.24], [6.65, 5.64, 0.26], [13.95, 7.26, 8.19], [3.87, 13.14, 5.85], [5.86, 1.88, 1.27], [0.11, 11.67, 14.33], [2.48, 3.66, 8.42], [2.66, 14.26, 9.13], [1.44, 2.43, 11.94], [11.04, 1.07, 9.29], [13.39, 4.08, 10.37], [7.16, 11.59, 6.66], [3.27, 3.0, 4.78], [11.48, 11.86, 7.03], [4.54, 14.35, 12.93]]}}, "density": {"method": "The volume that VASP's r²SCAN+rVV10 gave after the learned potential's quench.", "known_error": "It was about 4% under the measured density in 32 chalcogenide glasses and films.", "g_per_cm3": 5.47}, "thermal_conductivity": {"method": "Calculated by the harmonic theory of Allen and Feldman, in r²SCAN+rVV10 without spin, by our plane-wave PAW DFT code. That relaxed the cell's atoms again at its volume, to 0.003 eV/Å, and found its force constants by perturbation theory, at 300 eV and Γ. They were interpolated to 4×4×4 wavevectors, with the long-ranged forces of the Born charges. A mode's diffusivity sums its couplings to the others by the heat flux, and we gave that sum's delta function a Gaussian's standard deviation of 0.31 meV, which is four spacings of the lower half of the modes. The modes have Bose–Einstein statistics, and the structure is frozen at every temperature. Anharmonicity, the long free paths of sound waves, any electrons' heat and a film's interfaces are left out.", "known_error": "It usually reads low, and it failed its check on changes. For about 35 chalcogenide glasses and films at room temperature, it gave a median of about 0.75 of the measured value, and 0.6 to 1.15 for eight in ten. Most bulk selenides read about 0.7, as did Ge₂Sb₂Te₅, the best-measured film, while one laboratory's films and two Te-rich glasses mostly read high. It followed the changes among bulk Ge–Ga–Se glasses, but among like tellurides it did worse than assuming none. Other temperatures are unchecked, and many such glasses soften or crystallise below 600 K.", "at_300_k_w_per_m_k": 0.159, "along_x_y_and_z_at_300_k_w_per_m_k": [0.157, 0.152, 0.167], "by_temperature_w_per_m_k": {"100 K": 0.148, "150 K": 0.154, "200 K": 0.157, "250 K": 0.158, "300 K": 0.159, "400 K": 0.159, "500 K": 0.16, "600 K": 0.16}}, "dielectric_response": {"method": "Perturbation theory in r²SCAN+rVV10 by our DFT code, on one shifted k-point, with the ions' part from the harmonic modes at Γ. One soft mode can dominate that part in a cell.", "known_error": "These weren't checked against measurements, and defect levels in a quenched cell's gap can inflate them. In 99 chalcogenide cells the electronic constant was a median 6% above that of a method in VASP, and the static one 9%. In this cell, the program warned that the k-points may be too few for this response.", "electronic_dielectric_constant": 16.3, "static_dielectric_constant": 35.7, "mean_born_charges_e": {"As": 0.9, "Sb": 3.45, "Se": -2.2, "Te": -1.86}}, "run_times": ["r²SCAN+rVV10 relaxation, perturbation theory with a field and Allen–Feldman sums in our DFT code (100 atoms): 1,076 s on 16 vCPUs (AMD EPYC)."]}